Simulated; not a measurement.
{"formula": "Mg3PtO2(BO3)2", "space_group": "C2/m", "property": "dielectric response", "method": {"name": "r²SCAN perturbation theory, at 0 K", "program": "dft", "known_error": "In our tests against measurements, in r²SCAN, electronic permittivities under 5, in transition metals' compounds, were typically 10% off (4 crystals), and static ones under 20 were 4% off (85, mostly measured at room temperature)."}, "notes": ["The indices and the reflectance, at normal incidence, hold well below the gap and above the vibrations, and the polarisability is by Clausius and Mossotti's relation. A single permittivity is a mean over directions, and the single index and the reflectance follow from the mean electronic permittivity. The principal indices are listed lowest first, and the birefringence is their spread.", "Tensors have x along a and y in the plane of a and b, and a Born tensor is that of the atom at its site's listed position, with a row for each direction of the field. An element's sites are numbered in the structure's order.", "The listed frequencies are harmonic, at Γ and transverse, with each degenerate set given once. Stability away from Γ wasn't calculated.", "The values leave out spin–orbit coupling.", "The remaining notes are on the crystal's structure and ground state.", "In our tests on compounds of Rh, Ir, Pd, Pt or Au with oxygen or a halogen, the gap in r²SCAN was typically 30 to 50% narrower than HSE06's, which may itself be too wide."], "structure": {"cell": {"a": 16.818, "b": 3.118, "c": 5.214, "beta": 90.37}, "sites": [["Mg", "2a", 0, 0, 0], ["Mg", "4i", 0.185, 0, 0.3338], ["Pt", "2d", 0, 0.5, 0.5], ["B", "4i", 0.3503, 0, 0.1572], ["O", "4i", 0.0589, 0, 0.342], ["O", "4i", 0.3088, 0, 0.38], ["O", "4i", 0.3223, 0, 0.9164], ["O", "4i", 0.4363, 0, 0.1704]], "relaxed_in": "r²SCAN", "starting_structure": "a calculated one from the Open Quantum Materials Database"}, "values": {"static_permittivity": 8.02, "electronic_permittivity": 3.87, "ionic_permittivity": 4.15, "refractive_index": 1.97, "principal_refractive_indices": [1.825, 1.995, 2.074], "birefringence": 0.249, "reflectance_below_the_gap": 0.106, "electronic_polarisability_Å3_per_formula_unit": 16.0, "static_permittivity_tensor": [[8.16, 0, 0.13], [0, 8.19, 0], [0.13, 0, 7.7]], "electronic_permittivity_tensor": [[3.5, 0, 0.28], [0, 4.3, 0], [0.28, 0, 3.81]], "born_charges_e": [{"site": "Mg1", "mean": 1.98, "tensor": [[1.15, 0, -0.26], [0, 2.04, 0], [-0.39, 0, 2.76]]}, {"site": "Mg2", "mean": 2.3, "tensor": [[2.55, 0, 0.13], [0, 2.03, 0], [-0.17, 0, 2.32]]}, {"site": "Pt", "mean": 2.75, "tensor": [[1.47, 0, 0.62], [0, 4.56, 0], [0.48, 0, 2.22]]}, {"site": "B", "mean": 2.07, "tensor": [[2.89, 0, -0.48], [0, 0.81, 0], [0.79, 0, 2.52]]}, {"site": "O1", "mean": -1.54, "tensor": [[-0.95, 0, 0.22], [0, -2.6, 0], [0.38, 0, -1.08]]}, {"site": "O2", "mean": -1.77, "tensor": [[-2.04, 0, 0.57], [0, -1.25, 0], [0.21, 0, -2.02]]}, {"site": "O3", "mean": -1.94, "tensor": [[-1.8, 0, -0.35], [0, -1.41, 0], [-0.63, 0, -2.62]]}, {"site": "O4", "mean": -1.48, "tensor": [[-1.97, 0, -0.26], [0, -0.89, 0], [-0.61, 0, -1.6]]}], "infrared_active_frequencies_cm-1": [95, 151, 201, 225, 230, 292, 313, 362, 366, 399, 403, 407, 542, 570, 609, 662, 685, 707, 914, 1124, 1423], "permittivity_that_each_adds": [0.06, 0.01, 0.23, 0.01, 0.23, 0.44, 0.09, 0.46, 0.51, 0.44, 0.02, 0.54, 0.14, 0.36, 0.06, 0.02, 0.0, 0.11, 0.07, 0.2, 0.13], "other_optical_frequencies_cm-1": [166, 181, 257, 277, 318, 326, 362, 379, 417, 434, 573, 601, 637, 674, 708, 932, 1240, 1440], "highest_polar_longitudinal_frequency_cm-1": 1504}, "ground_state": {"method": "r²SCAN", "program": "dft", "energy_above_hull_meV_per_atom": 0, "magnetic_order": "none"}, "notes_on_the_results": {"notes": ["Of the 4.15 that the ions add to the mean permittivity, 0.54 comes from the vibration at 407 cm⁻¹ (kinetic energy 53% O and 43% Mg), 0.51 from that at 366 cm⁻¹ (49% Mg and 42% O) and 0.46 from that at 362 cm⁻¹ (62% Mg and 27% O). The lowest vibration that adds 0.1 or more is at 201 cm⁻¹ (43% Mg, 36% Pt and 19% O), and adds 0.23. The polar vibrations' mean frequency, weighted by what each adds and taken over inverse squares, is 356 cm⁻¹. That leaves out those under 201 cm⁻¹, which together add only 0.06.", "The lowest optical vibration's kinetic energy is 42% O, 33% Mg and 22% Pt, and the highest one's 75% B and 25% O.", "The structure's symmetry forbids piezoelectricity."]}, "run_times": {"this_property": ["r²SCAN DFPT Γ-point phonons, permittivity and Born charges with their ground state (14 atoms, 135 k-points, further k-points of its own for the field's response): 37 s on 16 vCPUs (AMD EPYC)."]}}